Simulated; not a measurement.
{"conductor": "NiAl (CsCl type)", "boundary": "Σ5 (210)[001] symmetric tilt boundary", "disorientation_deg": 36.9, "guest": "W in place of Ni", "series": ["The resistance that guests add to the Σ5 (210)[001] symmetric tilt boundary of NiAl (CsCl type)", "The resistance that W adds to conductors' grain boundaries"], "method": "Landauer transmission at zero bias between two semi-infinite perfect crystals, from plane-wave PAW DFT in our DFT code, in r²SCAN, PBEsol and LAK (the meta-GGA of Lebeda, Aschebrock and Kümmel), all on one structure. The junction's potential comes from a slab of 78 atoms, with about 15 Å or more of each crystal, k-points that span 38 Å or more, a Gaussian smearing of 0.1 eV and no search for lower electronic states. Each crystal's potential comes from a bulk run of its own. The plane waves fade out smoothly around 480 eV in r²SCAN, 360 eV in PBEsol and 570 eV in LAK. The conductance per area, G, is averaged over the electrons' energies at 300 K, with the atoms at rest, and is summed over 668 inequivalent k-points in r²SCAN, which the program refined. With G₁ and G₂ the perfect crystals' ballistic conductances, the specific resistance is 1/G − (1/G₁ + 1/G₂)/2, a formula that takes the arriving electrons' directions to be randomised. 1 fΩ m² is 10⁻¹⁵ Ω m². Those sizes and methods are of the cell with 5.45 guests per nm². The clean boundary has the same cutoffs, in its own repeat.", "structure_found_by": "The clean boundary is flat, ordered and at 0 K. 932 trials on interatomic potentials, ranked by the learned potential PET-MAD, proposed its forms, at the crystal's own composition. r²SCAN relaxed the best in a periodic bicrystal, whose boundaries are about 14 Å apart, and this is the lowest that ended soundly, or the simplest that ties with it. It was then set between two perfect crystals at r²SCAN's lattice, which were held at the offset of that bicrystal's grains, and r²SCAN relaxed the 21 Å between them again, in a slab with about 7 Å or more of each. At 1.36 guests per nm², a learned potential proposed the guest's sites, r²SCAN relaxed 5 of them, and the lowest sound one was taken. Each denser cell starts from that site in a smaller repeat, with no new search, so it needn't be the lowest form at its coverage, and whether it would form wasn't calculated. Every cell was relaxed as a bicrystal with guests at one of its two boundaries, whose grains could part and slide, and then between perfect crystals as the clean one was. The guests are an ordered array, and not a random one. The dilute guest had no moment over 0.1 μB, so no cell has spin.", "tests": "On 15 ordered grain boundaries in 11 conductors, 25 Å of each crystal in the slab changed the resistance by at most 0.5%. Relaxing a region about 10 Å thicker around each of those boundaries changed its resistance by at most 2%. As a second code, SIESTA with TBtrans repeated 200 of our smaller ordered boundaries in PBEsol, on the same structures and by the same formula. Of those, 95 had a guest, and 183 were drawn at random. It gave no result on 2 more. Our DFT code's whole resistance differed from SIESTA's by a median 1.3%, and by at most 20%. In seven null tests, in which the guest was the host's own atom in a shaken supercell, the resistance came within 1.5% of the clean boundary's, and our margin for a real change is twice that. Without the refined run, what the guests add in the main method moved by a median 0.2% of the clean boundary's resistance, and by at most 3%, in 51 cells of 19 cases. A null test at copper's coherent twin was then 3.6% off, so without that run the margin is 7% at a boundary that reflects under a tenth.", "lab_check": "We found no usable measurement of what a known amount of an impurity adds to a boundary's resistance. On elemental metals' clean boundaries this method missed its lab check, as in earlier studies, since real polycrystals resisted up to several times as much.", "the_dilute_site": {"about": "In r²SCAN, PBEsol and RPBE, on r²SCAN's structures, scaled to each method's lattice, at a fixed length and at 0 K. A negative energy favours the boundary over the guest's lowest such site in the bulk. That form was also relaxed in a larger cell, of 432 sites, and these energies count from there. In 20 tests, twice the area moved such an energy by about 0.04 eV on average (3 to 6% of the mean size), and by 0.2 eV at most. The lab check above isn't of these energies.", "sort": "in place of Ni", "distance_from_the_boundary's_plane_A": 1.19}, "by_coverage": [{"guests_per_nm2": 1.36, "guests'_spacing_along_their_rows_and_between_those_A": [8.6, 8.6], "doubts": ["Some of these results are doubtful; see the notes after them."], "results": {"r²SCAN": {"specific_resistance_fOhm_m2": 1.04, "conductance_per_fOhm_m2": 0.494, "perfect_crystal's_ballistic_conductance_per_fOhm_m2": 1.02, "percent_of_channels_reflected": 51.5, "program's_estimate_of_the_k_sum's_error_in_the_conductance_percent": 0.8}, "PBEsol": {"specific_resistance_fOhm_m2": 1.0, "conductance_per_fOhm_m2": 0.5046, "perfect_crystal's_ballistic_conductance_per_fOhm_m2": 1.02, "percent_of_channels_reflected": 50.7, "program's_estimate_of_the_k_sum's_error_in_the_conductance_percent": 0.8}, "LAK": {"specific_resistance_fOhm_m2": 1.09, "conductance_per_fOhm_m2": 0.4816, "perfect_crystal's_ballistic_conductance_per_fOhm_m2": 1.01, "percent_of_channels_reflected": 52.5, "program's_estimate_of_the_k_sum's_error_in_the_conductance_percent": 0.8}}, "clean_boundary's_specific_resistance_fOhm_m2": {"r²SCAN": 0.817, "PBEsol": 0.783, "LAK": 0.851}, "added_resistance_fOhm_m2": {"r²SCAN": 0.224, "PBEsol": 0.221, "LAK": 0.239}, "added_as_percent_of_the_clean": {"r²SCAN": 27, "PBEsol": 28, "LAK": 28}, "agreement": "All 3 methods with a value have it raise the resistance, by 27% to 28%.", "in_r²SCAN": {"guest's_neighbours_within_1.25_times_its_shortest_bonds_A": {"Ni": [2.42, 2.42, 2.95, 2.95, 2.96, 2.97], "Al": [2.55, 2.55, 2.57, 2.57, 2.7, 2.7, 2.99]}, "widening_over_the_clean_boundary_A": 0.04, "grains'_slide_from_the_start_A": 0.02, "largest_change_in_a_distance_under_3.5_A_from_the_start_A": 0.02, "guest's_Bader_charge_e": -1.96}, "notes_on_the_results": {"doubts": ["In r²SCAN and PBEsol and LAK this cell or the clean one lacks the second, refined self-consistent run, so their difference is less sure."]}}, {"guests_per_nm2": 2.73, "guests'_spacing_along_their_rows_and_between_those_A": [5.7, 6.4], "doubts": ["Some of these results are doubtful; see the notes after them."], "results": {"r²SCAN": {"specific_resistance_fOhm_m2": 1.24, "conductance_per_fOhm_m2": 0.4493, "perfect_crystal's_ballistic_conductance_per_fOhm_m2": 1.02, "percent_of_channels_reflected": 55.8, "program's_estimate_of_the_k_sum's_error_in_the_conductance_percent": 0.8}, "PBEsol": {"specific_resistance_fOhm_m2": 1.21, "conductance_per_fOhm_m2": 0.4579, "perfect_crystal's_ballistic_conductance_per_fOhm_m2": 1.02, "percent_of_channels_reflected": 55.3, "program's_estimate_of_the_k_sum's_error_in_the_conductance_percent": 0.8}, "LAK": {"specific_resistance_fOhm_m2": 1.29, "conductance_per_fOhm_m2": 0.4396, "perfect_crystal's_ballistic_conductance_per_fOhm_m2": 1.01, "percent_of_channels_reflected": 56.6, "program's_estimate_of_the_k_sum's_error_in_the_conductance_percent": 0.8}}, "clean_boundary's_specific_resistance_fOhm_m2": {"r²SCAN": 0.817, "PBEsol": 0.783, "LAK": 0.851}, "added_resistance_fOhm_m2": {"r²SCAN": 0.426, "PBEsol": 0.424, "LAK": 0.437}, "added_as_percent_of_the_clean": {"r²SCAN": 52, "PBEsol": 54, "LAK": 51}, "agreement": "All 3 methods with a value have it raise the resistance, by 51% to 54%.", "in_r²SCAN": {"guest's_neighbours_within_1.25_times_its_shortest_bonds_A": {"Ni": [2.41, 2.41, 2.89, 2.89, 2.95, 2.97], "Al": [2.54, 2.54, 2.54, 2.54, 2.67, 2.67]}, "widening_over_the_clean_boundary_A": 0.1, "grains'_slide_from_the_start_A": 0.06, "largest_change_in_a_distance_under_3.5_A_from_the_start_A": 1.01, "guest's_Bader_charge_e": -2.1}, "notes_on_the_results": {"doubts": ["From its start at the searched site the grains slid by 0.1 Å, and neighbours' distances changed by up to 1.0 Å. So the boundary has changed its form, and the added resistance includes that.", "In r²SCAN and PBEsol and LAK this cell or the clean one lacks the second, refined self-consistent run, so their difference is less sure."]}}, {"guests_per_nm2": 5.45, "guests'_spacing_along_their_rows_and_between_those_A": [2.9, 6.4], "doubts": ["Some of these results are doubtful; see the notes after them."], "results": {"r²SCAN": {"specific_resistance_fOhm_m2": 1.73, "conductance_per_fOhm_m2": 0.3688, "perfect_crystal's_ballistic_conductance_per_fOhm_m2": 1.02, "percent_of_channels_reflected": 63.7, "program's_estimate_of_the_k_sum's_error_in_the_conductance_percent": 0.8}, "PBEsol": {"specific_resistance_fOhm_m2": 1.62, "conductance_per_fOhm_m2": 0.3842, "perfect_crystal's_ballistic_conductance_per_fOhm_m2": 1.02, "percent_of_channels_reflected": 62.4, "program's_estimate_of_the_k_sum's_error_in_the_conductance_percent": 0.7}, "LAK": {"specific_resistance_fOhm_m2": 1.81, "conductance_per_fOhm_m2": 0.3573, "perfect_crystal's_ballistic_conductance_per_fOhm_m2": 1.01, "percent_of_channels_reflected": 64.8, "program's_estimate_of_the_k_sum's_error_in_the_conductance_percent": 0.8}}, "clean_boundary's_specific_resistance_fOhm_m2": {"r²SCAN": 0.817, "PBEsol": 0.783, "LAK": 0.851}, "added_resistance_fOhm_m2": {"r²SCAN": 0.911, "PBEsol": 0.842, "LAK": 0.961}, "added_as_percent_of_the_clean": {"r²SCAN": 111, "PBEsol": 108, "LAK": 113}, "agreement": "All 3 methods with a value have it raise the resistance, by 108% to 113%.", "in_r²SCAN": {"guest's_neighbours_within_1.25_times_its_shortest_bonds_A": {"Al": [2.63, 2.63, 2.73, 2.73, 2.84, 2.84, 3.25], "Ni": [2.67, 2.67, 2.67, 2.67, 3.19], "W": [2.86, 2.86]}, "widening_over_the_clean_boundary_A": 0.17, "grains'_slide_from_the_start_A": 1.29, "largest_change_in_a_distance_under_3.5_A_from_the_start_A": 1.34, "guest's_Bader_charge_e": "left out, as the program doubted its basins"}, "notes_on_the_results": {"doubts": ["From its start at the searched site the grains slid by 1.3 Å, and neighbours' distances changed by up to 1.3 Å. So the boundary has changed its form, and the added resistance includes that.", "In r²SCAN and PBEsol and LAK this cell or the clean one lacks the second, refined self-consistent run, so their difference is less sure."]}}], "the_boundary": {"about": "In r²SCAN, for the clean boundary in the periodic bicrystal. A bond joins unlike atoms within 3.1 Å. An atom is disturbed if its neighbours lie, as a root mean square, over a tenth of the shortest bond from their places in either grain.", "lattice_constants_A": [2.864, 2.864, 2.864], "energy_J_m2": 1.189, "excess_volume_A3_per_A2": 0.34, "repeat's_area_A2": 18.3, "the_boundary's_plane_is": "no mirror or glide plane", "disturbed_atoms_per_nm2": 43.6, "net_bonds_missing_per_nm2": 27.3, "shortest_distances_A": {"bicrystal": {"Al–Al": 2.8, "Al–Ni": 2.37, "Ni–Ni": 2.48}, "bulk": {"Al–Al": 2.86, "Al–Ni": 2.48, "Ni–Ni": 2.86}}}, "structure_at_5.45_guests_per_nm2": {"guest's_place_among_the_atoms_between_counted_from_0": 16, "repeat_in_the_plane_A": [[2.8638, 0.0, 0.0], [0.0, 6.4036, 0.0]], "lower_crystal": {"fills_the_heights_below_A": 4.263, "vectors_A": [[2.8638, 0.0, 0.0], [0.0, 6.4036, 0.0], [0.0, -2.5614, 1.2807]], "atoms_A": [["Ni", -0.716, 4.907, 5.223], ["Al", 0.715, 4.266, 7.144]]}, "atoms_between_A": [["Al", 0.715, 2.987, 4.589], ["Ni", 2.147, 4.905, 5.23], ["Al", 0.715, 0.428, 5.858], ["Ni", 2.147, 2.349, 6.516], ["Al", 0.715, 4.26, 7.157], ["Ni", 2.147, 6.198, 7.766], ["Al", 0.715, 1.708, 8.436], ["Ni", 2.147, 3.603, 9.111], ["Al", 0.715, 5.558, 9.658], ["Ni", 2.147, 1.056, 10.36], ["Al", 0.715, 2.94, 11.046], ["Ni", 2.147, 4.971, 11.509], ["Al", 0.715, 0.452, 12.35], ["Ni", 2.147, 2.231, 13.241], ["Al", 0.715, 4.264, 13.324], ["Ni", 2.147, 6.065, 14.206], ["W", 0.715, 1.577, 15.402], ["Al", 2.147, 3.782, 15.462], ["Al", 2.147, 6.044, 16.687], ["Ni", 0.715, 4.075, 17.392], ["Al", 2.147, 2.127, 17.797], ["Ni", 0.715, 0.234, 18.557], ["Al", 2.147, 4.723, 19.257], ["Ni", 0.715, 2.771, 19.779], ["Al", 2.147, 0.864, 20.474], ["Ni", 0.715, 5.341, 21.162], ["Al", 2.147, 3.409, 21.747], ["Ni", 0.715, 1.501, 22.39], ["Al", 2.147, 5.985, 23.056], ["Ni", 0.715, 4.053, 23.681], ["Al", 2.147, 2.136, 24.318], ["Ni", 0.715, 0.217, 24.978]], "upper_crystal": {"fills_the_heights_above_A": 25.283, "vectors_A": [[-2.8638, 0.0, 0.0], [0.0, -6.4036, 0.0], [0.0, 2.5614, 1.2807]], "atoms_A": [["Ni", 3.579, 2.779, 19.84], ["Al", 2.147, 3.419, 21.761]]}}, "run_times": ["r²SCAN relaxation between two leads, in our DFT code (54 atoms): 8 s on one H200.", "r²SCAN relaxation of a bicrystal and its third vector, in our DFT code, 2 runs (88 to 176 atoms): 12 to 14 s each on one H100.", "r²SCAN relaxation of a bicrystal and its third vector, in our DFT code, 2 runs (88 to 176 atoms): 36 to 45 s each on 32 vCPUs (AMD EPYC, Intel Xeon).", "r²SCAN relaxation between two leads, in our DFT code, 3 runs (54 to 216 atoms): 94 to 341 s each on 32 vCPUs (AMD EPYC, Intel Xeon).", "r²SCAN transmission in our DFT code (312 atoms): 210 s on one H100.", "PBEsol transmission in our DFT code (312 atoms): 161 s on one H100.", "LAK transmission in our DFT code, 2 runs (78 to 312 atoms): 55 to 476 s each on one H100.", "r²SCAN transmission in our DFT code, 3 runs (78 to 156 atoms): 350 to 862 s each on 32 vCPUs (AMD EPYC, AMD EPYC 9755).", "PBEsol transmission in our DFT code, 3 runs (78 to 156 atoms): 381 to 799 s each on 32 vCPUs (AMD EPYC, Intel Xeon).", "LAK transmission in our DFT code, 2 runs (78 to 156 atoms): 883 to 2,118 s each on 32 vCPUs (AMD EPYC).", "r²SCAN relaxation of a bicrystal and its third vector, in our DFT code, 2 runs (44 atoms): 28 to 156 s each on 16 vCPUs (Intel Xeon, Intel Xeon 6975P-C)."]}